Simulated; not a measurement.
{"property": "binding of a point defect to a dislocation", "host": "InP", "host_structure": "zinc-blende", "dislocation": "90° Shockley partial", "burgers_vector": "1/6⟨112⟩, 2.41 Å long", "line": "⟨110⟩", "glide_plane": "{111}", "core": "P core", "form": "glide set, with the double-period reconstruction", "defect": "S in place of P", "series": ["Substitutes for P, and its vacancy, at the 90° Shockley partial (P core; double period) in InP, by defect", "S in place of P at the dislocations of InP, by dislocation"], "definition": "The defect's energy in the perfect crystal less that at its best place found at the core, each over the same cell without it, so that a positive value means attraction. The defect is defined by the atoms added and removed, and may take any shape. The main value has the Fermi level at the middle of each method's own gap, and on each side the charge that HSE06 makes stable there, among those found. The cores' own bands keep their filling.", "cell": "A periodic cell of 576 atoms, 16.7 Å long along the line, has two straight dislocations of opposite sign, joined by a ribbon of intrinsic stacking fault. Each lies 20 Å from the nearest other, and the cell was strained to cancel its mean stress, except along the line. The two cores are chemically unlike, and can carry opposite charges, which shifts each one's electrostatic potential. One dislocation takes the defect.", "method": "Plane-wave PAW DFT in our DFT code, at 0 K, with no vibrations or spin–orbit coupling. Every run has a cutoff of 330 eV (the middle of its fade, and below the program's default for many elements) and Gaussian smearing of 0.01 eV. r²SCAN relaxed the structures, at its own lattice. The values in HSE06 and a dielectric-dependent r²SCAN hybrid (10.3% exact exchange, which is 1/ε∞ in r²SCAN) are single points on those. Each supercell's energy follows our DFT code's search for lower electronic states, magnetic ones included. The reference is a perfect supercell of 576 atoms with the same length along the line. Forces are under 0.02 eV/Å, at the k-point (¼, ¼, ¼). Charged cells have Kumagai and Oba's correction, with r²SCAN's static permittivity (a mean of 12.7), and the two cells are aligned by the potential at the atoms farthest from the cores. A charge counts only where our own test finds its carriers bound to the defect, and not spread through the cell or along a core. A carrier that only a hybrid's own relaxation would trap is missed.", "search": "At the core the learned potential PET-MAD made 66 relaxations, from unlike sites and from random leaps. At each charge of the main search another learned potential relaxed 46 starts. DFT relaxed 35 structures: the lowest of those and some sites picked for their strain or bonding, and at other charges its own lowest and some with a bond opened, and some from forms that were found for like defects or in other cells. The perfect crystal was searched likewise, with 4 in DFT.", "known_errors": "This kind of calculation missed its small check against measurements. In Si, r²SCAN binds neutral O 44% and neutral B 90% more strongly than measured, and neutral Au 53% more weakly, though measurements average over sites. A weaker check of sites, mostly against images of nitride alloys, passed with 9 of 10: in eight cases in GaN, AlN and diamond (four from one experiment) r²SCAN puts the solute on the observed side of the core, as its size alone would, and in GaN it picks the dislocation that gathers more Al, but not the one that gathers more Mg. Binding energies in other hosts, and the charge levels, are unchecked. In 15 repeats, a cell with 1.8 times the atoms changed r²SCAN's binding by 0.025 eV (3%) on average, and by up to 0.08 eV (20%) for a charged dopant in GaAs. In 5, a longer line changed it by 0.016 eV (1%) on average. In 29 random cases, two searches from different seeds, one twice as wide and neither with exchanges of atoms, gave main values within 0.05 eV in 25. For a vacancy and an interstitial in SiC they differed by 0.6 and 0.7 eV (19 and 66%). In 6 cases the energy at some charge differed by over 0.1 eV, so the other charges and the levels are less sure. On 67 bindings in 14 semiconductors, r²SCAN in VASP differed by 0.024 eV (2%) on average, and at most by 0.18 eV (43%), for Cu in InP. That leaves out five in which VASP ended in another spin state, and those in which it gave no value. In 58 tests of r²SCAN, PBEsol and RPBE on small cells, these settings gave forces within 0.5% of those at 600 eV with the default cores.", "doubts": ["A charged defect's binding here includes the electrostatic potential of a charged line, which depends on the distance to the other core, and in a real crystal on its screening.", "Some of these results are doubtful; see the notes after them."], "charge": {"at_the_core": 1, "in_the_perfect_crystal": 1}, "binding_energy_eV": {"r²SCAN": 0.0, "HSE06": -0.01, "dielectric-dependent r²SCAN hybrid": -0.01}, "agreement": "At least one is within 0.03 eV of zero, so the sign is unsure. They span 0.01 eV, or 150% of their mean size.", "by_charge": {"+1": {"r²SCAN at the core": "4 In at 2.56–2.62 Å, 0.0 μB", "r²SCAN in the perfect crystal": "4 In at 2.65 Å, 0.0 μB", "binding_eV": {"r²SCAN": 0.0, "HSE06": -0.01}}, "0": {"r²SCAN at the core": "4 In at 2.60–2.62 Å, 1.0 μB", "r²SCAN in the perfect crystal": "leaves electrons in a band"}, "−1": {"r²SCAN at the core": "3 In at 2.51–2.59 Å, 0.0 μB", "r²SCAN in the perfect crystal": "leaves electrons in a band"}, "−2": {"r²SCAN at the core": "3 In at 2.49–2.58 Å, 1.0 μB, and metastable, as freeing carriers to a band gains 0.11 eV", "r²SCAN in the perfect crystal": "not calculated"}, "−3": {"r²SCAN at the core": "3 In at 2.51–2.56 Å, 0.0 μB", "r²SCAN in the perfect crystal": "not calculated"}}, "charge_levels": {"about": "Transitions between the charges that count, in eV above the perfect crystal's valence edge, so with no shallow, hydrogen-like ones. HSE06 has only the charges that r²SCAN makes stable, or nearly so, in or near its gap, at the core or in the crystal. The core's are given only within the window in which the clean core stays neutral, as judged by the clean array's bands and by opening a bond to trap two carriers. Here it's narrowed by a deeper trap, which separate runs found by relaxing a guest's charged form without the guest.", "r²SCAN": {"crystal's_gap": 1.03, "in_the_perfect_crystal": "none found", "window": [0.49, 0.97], "at_the_core": {"−1/−3": 0.88}, "binding_eV_with_the_Fermi_level_at_the_window's_ends": [0.01, 1.15]}, "HSE06": {"crystal's_gap": 1.36, "in_the_perfect_crystal": "none found", "window": [0.55, 1.23], "at_the_core": {"+1/−1": 0.72, "−1/−3": 1.17}, "binding_eV_with_the_Fermi_level_at_the_window's_ends": [-0.01, 1.12]}}, "by_place": {"about": "r²SCAN's binding at each unlike place that it relaxed, with the charge +1 there and in the perfect crystal. It leaves out 1 where the defect didn't hold that charge or the other dislocation changed, which may be lower.", "columns": ["x from the core's middle (Å)", "y", "the clean site's volume (% over the crystal's)", "nearest atoms", "binding (eV)"], "rows": [[-2.3, -3.6, -5.9, "4 In at 2.56–2.62 Å", 0.0], [-9.6, 10.3, 0.1, "4 In at 2.65–2.66 Å", -0.02, "between the dislocations"], [1.2, -3.5, -4.5, "4 In at 2.58–2.71 Å", -0.07], [1.2, -3.5, -5.2, "4 In at 2.58–2.65 Å", -0.08], [0.2, 3.4, 5.4, "4 In at 2.67–2.81 Å", -0.29], [1.0, -0.1, -5.8, "1 P + 1 In at 2.19–2.66 Å", -0.92]]}, "structures_in_r²SCAN": {"about": "Of the main states. Atoms are given in Å from the guest, with z along the line, and at the core y normal to {111}. The crystal's nearest neighbours are 2.56 Å apart. A Löwdin charge depends on its basis, and suits only a comparison of the two places.", "clean_core": {"period_ang": 8.35, "in_8.35_ang_of_line": {"rings_of_3_4_5_or_7_atoms": {"5": 4, "7": 8}, "atoms_without_their_four_usual_neighbours": {"P bonded to 3 In and 1 P": 4}}, "shortest_and_longest_bonds_ang": {"In–P": [2.49, 2.71], "P–P": [2.24, 2.24]}, "least_and_greatest_bond_angle_deg": [92, 133]}, "at_the_core": {"ang_from_the_core's_middle": 4.3, "side": "the extra half-plane's (compressed)", "clean_site's_Voronoi_volume_percent_over_the_crystal's": -5.9, "clean_site's_neighbours": {"In": 4}, "electron's_potential_energy_at_the_clean_site_over_the_far_atoms'_eV": 0.02, "nearest_atoms": "4 In at 2.56–2.62 Å", "ang_off_its_site": 0.02, "host_atoms_that_moved_over_0.3_bonds": 0, "Lowdin_charge_e": -0.26, "moment_added_to_the_cell_muB": 0.0, "charge_correction_eV": 0.06, "atoms": ["S 0.00 0.00 0.00", "In 2.34 0.98 0.32", "In -1.08 0.97 2.14", "In 0.02 -2.62 0.03", "In -1.07 1.06 -2.15", "P -0.47 3.43 1.77", "P 1.61 3.42 0.95", "P 3.49 0.05 -1.76", "P -3.42 0.18 -2.07", "P -3.44 0.15 2.08", "P -2.40 -3.26 0.01", "P 1.20 -3.29 -2.08", "P 1.21 -3.27 2.14", "P 0.15 0.18 -4.16", "P 0.16 0.18 4.20", "P -0.59 3.57 -2.15", "P 3.53 0.06 2.32"]}, "in_the_perfect_crystal": {"nearest_atoms": "4 In at 2.65 Å", "ang_off_its_site": 0.0, "host_atoms_that_moved_over_0.3_bonds": 0, "Lowdin_charge_e": -0.28, "moment_added_to_the_cell_muB": 0.0, "charge_correction_eV": 0.06, "atoms": ["S 0.00 0.00 0.00", "In 2.50 0.88 0.00", "In -1.25 0.88 2.17", "In 0.00 -2.65 0.00", "In -1.25 0.88 -2.17", "P -1.20 3.42 -2.07", "P -3.62 -0.01 2.08", "P -1.20 3.42 2.08", "P -3.62 -0.01 -2.08", "P 1.21 -3.40 -2.10", "P 3.61 -0.01 -2.10", "P 2.40 3.42 0.00", "P -2.42 -3.40 0.00", "P 3.61 -0.01 2.10", "P 1.21 -3.40 2.10", "P 0.01 -0.01 -4.18", "P 0.01 -0.01 4.18"]}}, "notes_on_the_results": {"doubts": ["At the main charge, a state 0.05 eV lower in r²SCAN was set aside, as the other dislocation's bonds had changed in it.", "The defect is hardly bound or is repelled, so the value is only that of the best place tried, 4 Å from the core's middle, and would tend to zero farther out."]}, "run_times": ["r²SCAN relaxation of the host alone in the dipole's cell, with a search for lower electronic states, in our DFT code (576 atoms): 53 s on one H100.", "a search of a defect's sites and shapes, with the learned potential PET-MAD, 2 runs (576 atoms): 176 to 194 s each on 16 vCPUs (AMD EPYC, Intel Xeon).", "r²SCAN relaxation of the defect in the dipole's cell, with a search for lower electronic states, in our DFT code, 35 runs (576 atoms): 49 to 628 s each on one H100.", "relaxations with a learned potential, and not DFT, 8 runs (576 atoms): 2 to 10 s each on one shared H100.", "r²SCAN relaxation of the host after the guest has left, in the dipole's cell, with a search for lower electronic states, in our DFT code, 6 runs (576 atoms): 73 to 573 s each on one H100.", "HSE06 single point of the defect in the dipole's cell, with a search for lower electronic states, in our DFT code, 3 runs (576 atoms): 124 to 129 s each on one H100.", "HSE06 single point of the host alone in the dipole's cell, with a search for lower electronic states, in our DFT code (576 atoms): 114 s on one H100.", "r²SCAN relaxation of carriers that the clean core traps, in the dipole's cell, with a search for lower electronic states, in our DFT code (576 atoms): 789 s on one H100.", "r²SCAN relaxation of carriers that the clean core traps, in the dipole's cell, with a search for lower electronic states, in our DFT code (576 atoms): 63 s on one H200.", "HSE06 single point of carriers that the clean core traps, in the dipole's cell, with a search for lower electronic states, in our DFT code (576 atoms): 121 s on one H100.", "dielectric-dependent r²SCAN hybrid single point of the defect in the dipole's cell, with a search for lower electronic states, in our DFT code (576 atoms): 157 s on one H100.", "dielectric-dependent r²SCAN hybrid single point of the host alone in the dipole's cell, with a search for lower electronic states, in our DFT code (576 atoms): 139 s on one H200.", "r²SCAN relaxation of the host alone in the perfect supercell, with a search for lower electronic states, in our DFT code (576 atoms): 46 s on one H100.", "r²SCAN relaxation of the defect in the perfect supercell, with a search for lower electronic states, in our DFT code, 4 runs (576 atoms): 49 to 61 s each on one H100.", "HSE06 single point of the defect in the perfect supercell, with a search for lower electronic states, in our DFT code (576 atoms): 126 s on one H100.", "HSE06 single point of the host alone in the perfect supercell, with a search for lower electronic states, in our DFT code (576 atoms): 111 s on one H200.", "dielectric-dependent r²SCAN hybrid single point of the defect in the perfect supercell, with a search for lower electronic states, in our DFT code (576 atoms): 163 s on one H100.", "dielectric-dependent r²SCAN hybrid single point of the host alone in the perfect supercell, with a search for lower electronic states, in our DFT code (576 atoms): 148 s on one H200."]}